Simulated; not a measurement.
{"formula": "CsNiBr3", "space_group": "P6_3/mmc", "property": "magnetic ground state among collinear orders", "method": {"name": "r²SCAN+U+rVV10 (U = 2.4 eV on Ni)", "program": "dft", "known_error": "On oxides and halides with a U in our tests, it told rightly whether a magnet has a net moment or is an antiferromagnet in 158 of 184, missed measured ordered moments by 0.3 μB on average, and gave an order to 10 of 11 that really have none. Its competing phases and elements may have used one too. Put on one zero, their energies agreed within 0.13 meV per atom in nine of ten, but about one magnetic run in fifty ended in another state."}, "notes": ["The moments are spins alone, and a site's is that within a sphere whose radius is about 0.4 of its atom's shortest bond.", "In our tests on five chlorides and bromides, the gap in r²SCAN with a U was up to 1.5 eV too narrow."], "caution": "Some of these results are doubtful; see the notes after them.", "structure": {"cell": {"a": 7.453, "c": 6.225}, "sites": [["Cs", "2c", "1/3", "2/3", 0.25], ["Ni", "2a", 0, 0, 0], ["Br", "6h", 0.842, 0.684, 0.25]], "relaxed_in": "r²SCAN+U+rVV10 (U = 2.4 eV on Ni)", "starting_structure": "a measured one from the Crystallography Open Database"}, "values": {"magnetic_order": "antiferromagnetic", "kind_of_order_is_decided_in_this_method": true, "net_moment_μB_per_formula_unit": 0.0, "site_moments_μB": {"Ni": [1.63, -1.63]}, "list_of_orders": [{"order": "the ground state's order (spins opposed in all of the Ni–Ni pairs at 3.11 Å and 2/3 at 7.45 Å)", "energy_meV_per_magnetic_atom": -6.5}, {"order": "spins opposed in all of the Ni–Ni pairs at 3.11 Å and none at 7.45 Å", "energy_meV_per_magnetic_atom": -5.2}, {"order": "spins opposed in half of the Ni–Ni pairs at 3.11 Å and 2/3 at 7.45 Å", "energy_meV_per_magnetic_atom": -4.3}, {"order": "spins opposed in half of the Ni–Ni pairs at 3.11 Å and none at 7.45 Å", "energy_meV_per_magnetic_atom": -2.4}, {"order": "parallel spins", "energy_meV_per_magnetic_atom": 0}]}, "measured": ["The measured magnetic order is antiferromagnetic (quoted by Gubbens et al., 2006).", "A real order can be non-collinear, or repeat over a longer distance than any of the few arrangements that are calculated."], "ground_state": {"method": "r²SCAN+U+rVV10", "program": "dft", "energy_above_hull_meV_per_atom": 0}, "notes_on_the_results": {"notes": ["By their coarse meshes of k-points, the list's energies can be several meV off.", "Spins are opposed in all of the Ni–Ni pairs at 3.11 Å. The spins form alternating (102) layers, 2.8 Å apart.", "This is the lowest state found from seven collinear starts. The list's distances and energies, per Ni, are from rougher runs with fewer k-points, on the structure relaxed from parallel spins. With the full k-points, and relaxed only where that promised a gain, this state lies 6.5 meV per Ni below parallel spins. Relaxing this order promised next to no gain, so its structure is the one to which the parallel start relaxed. The list leaves out further states, from −2.4 up."]}}